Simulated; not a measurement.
{"material": "amorphous Ga₀.₉Zr₀.₁O₁.₅₅ on monolayer WS₂", "family": "amorphous insulators on monolayer channels", "design": {"channel": "WS2", "host": "Ga", "guest": "Zr", "share": 0.1, "nitrogen": 0}, "what": "one periodic stack of amorphous Ga₀.₉Zr₀.₁O₁.₅₅ and monolayer WS₂, with two interfaces", "formula": "Ga46W12Zr5H8O83S24", "method": "A stack is periodic, with one perfect trigonal prismatic sheet of 12 formula units between the two faces of a film of the insulator. The film was melted and quenched alone by the learned potential PET-MAD, with every mass set to 25 u, and four hydrogens on each face, which extra anions balance (two H₂O in an oxide). Restraints kept it within 21 Å, the anions apart, and each hydrogen on an anion near its face. That potential, with D3's dispersion, laid the sheet on the film and set the stack's height. Then r²SCAN+rVV10 relaxed its atoms for up to about eight steps at Γ, and r²SCAN at one other k-point lined up the sheet and the film's middle by the potentials at their atoms. The insulator's edges are medians over 6 cells of the glass alone, which PET-MAD quenched and r²SCAN relaxed. They are from PBE0 with 1/ε∞ of exact exchange, in one snapshot of PET-MAD's zero-point and 300 K vibrations. The sheet is cut from the 2H crystal, as r²SCAN+rVV10 relaxes that. Its edges are the free sheet's in HSE06, each moved as spin–orbit coupling moves r²SCAN's. The code is our DFT code, but for the crystal, the spin–orbit shifts and the glass's ε∞, which are VASP's.", "check_against_measurements": {"summary": "This method failed its check, against 20 barriers for holes by photoemission on MoS₂ and WS₂ of one or more layers. A change of insulator was 1.31 eV off (root mean square), where 0.5 was allowed and predicting no change gives 1.28. The values were 1.0 eV off, and the worst, one each of TiO₂ and ZnO, 2.5 eV. Three changes of channel on silica were 0.95 eV off, against 0.57. Six conduction edges by internal photoemission were from 0.4 eV too low to 1.4 eV too high. These figures are from before hydrogen was tethered to the anions in the melt. The channel's gap, which the barrier for electrons subtracts, is unchecked, as are the density, the permittivity and the bonds.", "properties": {}}, "caveats": ["The barriers rest on the dipoles of the film's faces, which the potential and the assumed amount of hydrogen set, and the standard errors leave that out. The potential feels no long-range field, and nothing keeps a film unpolarised. So a stack's barriers are for the film's middle, between faces whose own can differ by 2 eV. An insulator that is grown on a sheet may meet it quite differently, and its screening of the sheet's gap isn't included.", "A stack has a gap if r²SCAN gives it over 0.3 eV at its one k-point. The others are averaged in, and the mean is unsound if they are the majority.", "By our own rule, a cell is partly crystallised if its cations' strongest Bragg peak is over half a perfect crystal's. Glassy ones have 0.15 to 0.4 of it, and some lie between.", "The hybrid's gaps of these glasses can miss those of real films by about 2 eV either way. Silica's is 9.9 eV against a measured 8.9 (Afanas'ev and Stesmans, 2000).", "The quick quench leaves defects in some films, such as molecules of water, or silicon with under four anions."], "this_stack": {"electron_barrier_ev": -0.153, "hole_barrier_ev": 2.987, "r2scan_gap_at_one_k_point_ev": 1.579}, "mean_of_all_stacks": {"electron_barrier_ev": -0.029, "hole_barrier_ev": 2.863, "percent_with_a_gap": 100.0}, "partly_crystallised": false, "strongest_bragg_peak_of_the_cations": 0.324, "closest_pair_across_without_hydrogen": {"atoms": "S–O", "angstrom": 2.9}, "hydrogens_on_no_anion": 0, "oxygens_with_two_or_more_hydrogens": 0, "quench_ps": 15.0, "structure_from_learned_potential": {"lattice_angstrom": [[10.97, 0.0, 0.0], [-5.485, 9.5, 0.0], [0.0, 0.0, 26.313]], "sites_fractional": [["W", 0.1376, 0.6436, 0.0562], ["S", 0.8044, 0.3108, 0.9968], ["S", 0.8029, 0.3099, 0.1156], ["W", 0.3027, 0.9755, 0.0545], ["S", 0.9704, 0.6427, 0.9967], ["S", 0.9705, 0.6442, 0.1154], ["W", 0.1373, 0.1437, 0.0557], ["S", 0.8031, 0.81, 0.9967], ["S", 0.8049, 0.8105, 0.1156], ["W", 0.3044, 0.4777, 0.0568], ["S", 0.9706, 0.1441, 0.9969], ["S", 0.972, 0.1444, 0.1156], ["W", 0.4709, 0.8109, 0.0569], ["S", 0.1384, 0.4771, 0.9971], ["S", 0.1376, 0.4773, 0.1159], ["W", 0.471, 0.3105, 0.0557], ["S", 0.1365, 0.9774, 0.9957], ["S", 0.1373, 0.9768, 0.1141], ["W", 0.6378, 0.6443, 0.0565], ["S", 0.3049, 0.312, 0.9968], ["S", 0.3047, 0.3097, 0.1152], ["W", 0.8043, 0.977, 0.0564], ["S", 0.4711, 0.6452, 0.9982], ["S", 0.4714, 0.6438, 0.1163], ["W", 0.6378, 0.1434, 0.0558], ["S", 0.3048, 0.8087, 0.9963], ["S", 0.3036, 0.812, 0.1153], ["W", 0.8041, 0.4768, 0.0564], ["S", 0.4716, 0.1442, 0.9959], ["S", 0.4682, 0.1412, 0.1133], ["W", 0.9703, 0.81, 0.0555], ["S", 0.6384, 0.478, 0.997], ["S", 0.6367, 0.4764, 0.1154], ["W", 0.9709, 0.3106, 0.0564], ["S", 0.6374, 0.9764, 0.997], ["S", 0.638, 0.9787, 0.1158], ["O", 0.8515, 0.8331, 0.713], ["Ga", 0.0006, 0.2983, 0.7897], ["O", 0.091, 0.9661, 0.4094], ["O", 0.1294, 0.4516, 0.5729], ["Ga", 0.507, 0.7759, 0.5681], ["Ga", 0.4296, 0.925, 0.4012], ["O", 0.8551, 0.1166, 0.7624], ["O", 0.6036, 0.4662, 0.2721], ["O", 0.585, 0.2627, 0.202], ["O", 0.6481, 0.9444, 0.6873], ["O", 0.1497, 0.624, 0.4893], ["O", 0.3579, 0.2287, 0.6555], ["Ga", 0.8732, 0.5594, 0.6661], ["O", 0.1618, 0.7544, 0.7685], ["O", 0.5462, 0.5278, 0.6983], ["O", 0.4807, 0.5722, 0.7876], ["O", 0.677, 0.8183, 0.4825], ["O", 0.07, 0.8348, 0.5031], ["Ga", 0.4827, 0.6724, 0.4606], ["Ga", 0.537, 0.3615, 0.6747], ["O", 0.31, 0.8215, 0.3488], ["O", 0.653, 0.3868, 0.3713], ["O", 0.6276, 0.6251, 0.3512], ["Ga", 0.2378, 0.0391, 0.2813], ["Ga", 0.729, 0.3973, 0.7803], ["Ga", 0.0937, 0.7195, 0.3355], ["Ga", 0.9864, 0.7582, 0.569], ["Ga", 0.2575, 0.0597, 0.4454], ["O", 0.376, 0.2863, 0.8377], ["Ga", 0.5073, 0.4789, 0.841], ["O", 0.3222, 0.7124, 0.8511], ["Ga", 0.1777, 0.5698, 0.6285], ["O", 0.4193, 0.164, 0.3004], ["Ga", 0.8088, 0.7682, 0.3424], ["Ga", 0.0101, 0.4904, 0.535], ["O", 0.5094, 0.9637, 0.7831], ["O", 0.5258, 0.8274, 0.4125], ["O", 0.8168, 0.7291, 0.4165], ["Ga", 0.3392, 0.0517, 0.6383], ["O", 0.2938, 0.5738, 0.4092], ["O", 0.3485, 0.3696, 0.2475], ["O", 0.3731, 0.7351, 0.6226], ["Ga", 0.3033, 0.3737, 0.416], ["Ga", 0.2096, 0.1819, 0.7951], ["Zr", 0.0867, 0.523, 0.4208], ["O", 0.3335, 0.4002, 0.3454], ["O", 0.824, 0.4326, 0.556], ["Ga", 0.2696, 0.4223, 0.5436], ["O", 0.5578, 0.1133, 0.3887], ["O", 0.1349, 0.1097, 0.311], ["O", 0.0911, 0.2329, 0.8268], ["Ga", 0.4517, 0.8532, 0.6776], ["Ga", 0.0285, 0.0688, 0.3695], ["Ga", 0.6616, 0.5427, 0.4118], ["O", 0.4522, 0.8638, 0.524], ["O", 0.8352, 0.9481, 0.3693], ["O", 0.3585, 0.224, 0.4104], ["Ga", 0.4857, 0.5279, 0.3009], ["O", 0.7525, 0.4776, 0.4588], ["O", 0.681, 0.5233, 0.812], ["O", 0.7069, 0.41, 0.6439], ["Zr", 0.258, 0.8251, 0.5248], ["O", 0.5895, 0.2059, 0.4895], ["O", 0.5009, 0.5491, 0.9009], ["O", 0.0859, 0.2348, 0.4026], ["O", 0.3815, 0.7155, 0.7281], ["O", 0.9824, 0.0867, 0.6626], ["O", 0.8177, 0.2039, 0.6159], ["Ga", 0.8109, 0.8712, 0.5342], ["O", 0.1217, 0.563, 0.3312], ["O", 0.8235, 0.3818, 0.2762], ["Ga", 0.0434, 0.5624, 0.7492], ["O", 0.8942, 0.6498, 0.3285], ["O", 0.9029, 0.4034, 0.7867], ["O", 0.6046, 0.2305, 0.8196], ["Zr", 0.3309, 0.4974, 0.7314], ["O", 0.4186, 0.9986, 0.6915], ["Ga", 0.2031, 0.3027, 0.2933], ["Ga", 0.3265, 0.6584, 0.341], ["O", 0.1192, 0.8488, 0.2835], ["Ga", 0.7954, 0.0413, 0.6375], ["O", 0.4917, 0.5134, 0.4411], ["O", 0.7141, 0.8417, 0.7869], ["O", 0.8858, 0.8478, 0.2794], ["O", 0.15, 0.474, 0.7633], ["Ga", 0.4832, 0.1112, 0.7574], ["O", 0.4288, 0.6553, 0.2902], ["Ga", 0.4658, 0.2934, 0.2405], ["O", 0.4247, 0.6052, 0.5311], ["Ga", 0.1874, 0.2503, 0.6567], ["O", 0.2865, 0.1051, 0.215], ["O", 0.7938, 0.1181, 0.4432], ["O", 0.7005, 0.8846, 0.5886], ["O", 0.0325, 0.2807, 0.2875], ["O", 0.25, 0.9389, 0.5845], ["O", 0.9099, 0.7185, 0.6349], ["O", 0.0902, 0.662, 0.5783], ["O", 0.5161, 0.1576, 0.5948], ["O", 0.2013, 0.2543, 0.5841], ["O", 0.8077, 0.6947, 0.5378], ["O", 0.2449, 0.4509, 0.66], ["Ga", 0.9765, 0.9057, 0.657], ["O", 0.9521, 0.3637, 0.4774], ["Ga", 0.4696, 0.2188, 0.5345], ["Ga", 0.721, 0.9343, 0.4249], ["O", 0.5322, 0.4036, 0.5476], ["O", 0.3188, 0.9325, 0.4526], ["Ga", 0.1191, 0.0915, 0.5457], ["O", 0.1535, 0.9555, 0.6818], ["O", 0.0601, 0.9849, 0.7868], ["O", 0.9875, 0.9352, 0.5831], ["O", 0.3113, 0.0705, 0.7803], ["O", 0.5881, 0.2895, 0.731], ["Zr", 0.7297, 0.2729, 0.4354], ["O", 0.0659, 0.6923, 0.4062], ["Ga", 0.9024, 0.9729, 0.7627], ["Ga", 0.7097, 0.2761, 0.5988], ["O", 0.235, 0.2812, 0.7327], ["O", 0.8364, 0.5709, 0.7355], ["Ga", 0.7524, 0.4767, 0.3076], ["Ga", 0.6666, 0.9678, 0.7582], ["Ga", 0.9891, 0.7841, 0.4405], ["Zr", 0.689, 0.6529, 0.7512], ["O", 0.9634, 0.057, 0.5054], ["Ga", 0.9593, 0.3791, 0.3131], ["Ga", 0.4833, 0.2226, 0.3638], ["O", 0.2806, 0.127, 0.511], ["O", 0.9069, 0.3735, 0.3825], ["Ga", 0.1627, 0.9194, 0.7487], ["Ga", 0.711, 0.5024, 0.5249], ["O", 0.2031, 0.3428, 0.4813], ["Ga", 0.9897, 0.212, 0.4648], ["O", 0.0391, 0.552, 0.6775], ["Ga", 0.3422, 0.7793, 0.7886], ["H", 0.3216, 0.0537, 0.1961], ["H", 0.8883, 0.9351, 0.2726], ["H", 0.0211, 0.841, 0.2781], ["H", 0.6742, 0.3017, 0.2202], ["H", 0.4281, 0.2359, 0.8372], ["H", 0.425, 0.4763, 0.9204], ["H", 0.6388, 0.1886, 0.8437], ["H", 0.3915, 0.6862, 0.8599]]}, "structure_after_r2scan": {"lattice_angstrom": [[10.97, 0.0, 0.0], [-5.485, 9.5, 0.0], [0.0, 0.0, 26.313]], "sites_fractional": [["W", 0.068, 0.6069, 0.0487], ["S", 0.7349, 0.2737, 0.9886], ["S", 0.7356, 0.2735, 0.1078], ["W", 0.2339, 0.9399, 0.0482], ["S", 0.9015, 0.6069, 0.989], ["S", 0.9009, 0.6066, 0.1083], ["W", 0.0681, 0.1069, 0.0486], ["S", 0.7343, 0.7734, 0.9893], ["S", 0.7348, 0.7738, 0.1085], ["W", 0.2338, 0.4394, 0.0496], ["S", 0.9015, 0.1067, 0.9889], ["S", 0.9015, 0.1072, 0.1082], ["W", 0.4012, 0.7748, 0.0493], ["S", 0.0689, 0.4406, 0.9891], ["S", 0.0668, 0.4398, 0.1087], ["W", 0.4009, 0.2736, 0.0489], ["S", 0.0674, 0.9402, 0.9887], ["S", 0.0678, 0.9401, 0.1082], ["W", 0.5678, 0.6068, 0.049], ["S", 0.2346, 0.2742, 0.9892], ["S", 0.2342, 0.2725, 0.1088], ["W", 0.7346, 0.9403, 0.0487], ["S", 0.3988, 0.607, 0.9908], ["S", 0.4013, 0.6074, 0.109], ["W", 0.5684, 0.1071, 0.0485], ["S", 0.2346, 0.7733, 0.989], ["S", 0.234, 0.7742, 0.1085], ["W", 0.7345, 0.4399, 0.0486], ["S", 0.4012, 0.1073, 0.9888], ["S", 0.4011, 0.1058, 0.1074], ["W", 0.9011, 0.7735, 0.0486], ["S", 0.5673, 0.4396, 0.9891], ["S", 0.5682, 0.4404, 0.1084], ["W", 0.9016, 0.2737, 0.0483], ["S", 0.5677, 0.9398, 0.989], ["S", 0.5687, 0.9416, 0.1086], ["O", 0.8769, 0.8471, 0.7164], ["Ga", 0.0204, 0.3096, 0.791], ["O", 0.1046, 0.9736, 0.413], ["O", 0.1495, 0.462, 0.575], ["Ga", 0.5256, 0.7858, 0.5693], ["Ga", 0.4455, 0.9316, 0.4034], ["O", 0.8746, 0.1248, 0.7662], ["O", 0.6137, 0.4646, 0.2733], ["O", 0.5701, 0.2548, 0.1967], ["O", 0.6693, 0.9551, 0.6894], ["O", 0.1656, 0.6323, 0.4916], ["O", 0.3792, 0.2392, 0.6573], ["Ga", 0.895, 0.5687, 0.6677], ["O", 0.1847, 0.7672, 0.7706], ["O", 0.5722, 0.5408, 0.6972], ["O", 0.5044, 0.5825, 0.7852], ["O", 0.6931, 0.8256, 0.4848], ["O", 0.0848, 0.8404, 0.5056], ["Ga", 0.498, 0.6789, 0.4625], ["Ga", 0.559, 0.3724, 0.6758], ["O", 0.3239, 0.8254, 0.352], ["O", 0.6669, 0.3909, 0.3734], ["O", 0.6436, 0.6282, 0.352], ["Ga", 0.2477, 0.0419, 0.2833], ["Ga", 0.7494, 0.4086, 0.783], ["Ga", 0.1064, 0.7212, 0.3382], ["Ga", 0.0019, 0.7656, 0.5717], ["Ga", 0.2736, 0.0678, 0.4472], ["O", 0.4032, 0.309, 0.8403], ["Ga", 0.5322, 0.5026, 0.843], ["O", 0.3428, 0.7095, 0.8503], ["Ga", 0.1987, 0.5819, 0.6301], ["O", 0.4304, 0.1675, 0.3013], ["Ga", 0.8236, 0.7743, 0.3439], ["Ga", 0.0284, 0.4987, 0.5374], ["O", 0.5297, 0.9743, 0.7851], ["O", 0.5418, 0.8342, 0.4146], ["O", 0.8313, 0.7353, 0.4182], ["Ga", 0.3595, 0.0616, 0.6407], ["O", 0.3106, 0.5813, 0.4131], ["O", 0.3595, 0.3784, 0.251], ["O", 0.3933, 0.7474, 0.6243], ["Ga", 0.3194, 0.3804, 0.4187], ["Ga", 0.2348, 0.1962, 0.7973], ["Zr", 0.1027, 0.5296, 0.4236], ["O", 0.347, 0.4084, 0.3483], ["O", 0.8421, 0.4415, 0.5576], ["Ga", 0.2891, 0.4308, 0.5462], ["O", 0.5719, 0.1196, 0.3904], ["O", 0.1511, 0.1154, 0.3154], ["O", 0.1145, 0.2467, 0.8275], ["Ga", 0.4732, 0.865, 0.6792], ["Ga", 0.0416, 0.0759, 0.3725], ["Ga", 0.6772, 0.5486, 0.4131], ["O", 0.4673, 0.8697, 0.5247], ["O", 0.8492, 0.9545, 0.3716], ["O", 0.3746, 0.2311, 0.4121], ["Ga", 0.4992, 0.5319, 0.3021], ["O", 0.7691, 0.4851, 0.4607], ["O", 0.7025, 0.5355, 0.8132], ["O", 0.7293, 0.4188, 0.6459], ["Zr", 0.274, 0.8344, 0.5266], ["O", 0.6047, 0.2116, 0.4918], ["O", 0.54, 0.6245, 0.8889], ["O", 0.1011, 0.2426, 0.4056], ["O", 0.4017, 0.7269, 0.7291], ["O", 0.0034, 0.0984, 0.664], ["O", 0.8367, 0.2132, 0.6184], ["Ga", 0.8284, 0.8802, 0.5362], ["O", 0.1375, 0.5664, 0.3348], ["O", 0.8373, 0.3849, 0.2792], ["Ga", 0.0627, 0.575, 0.7517], ["O", 0.9078, 0.6533, 0.33], ["O", 0.9227, 0.4138, 0.7888], ["O", 0.6231, 0.2417, 0.8217], ["Zr", 0.3502, 0.509, 0.7323], ["O", 0.4401, 0.01, 0.6939], ["Ga", 0.215, 0.3065, 0.297], ["Ga", 0.3432, 0.6641, 0.3442], ["O", 0.1351, 0.8506, 0.2859], ["Ga", 0.8167, 0.0511, 0.6397], ["O", 0.509, 0.5208, 0.4433], ["O", 0.7322, 0.8492, 0.7885], ["O", 0.9005, 0.8539, 0.2816], ["O", 0.168, 0.4838, 0.7636], ["Ga", 0.5059, 0.1237, 0.7599], ["O", 0.4475, 0.6643, 0.2935], ["Ga", 0.4702, 0.2958, 0.2406], ["O", 0.4427, 0.6137, 0.5333], ["Ga", 0.2091, 0.2612, 0.6587], ["O", 0.2811, 0.1107, 0.2179], ["O", 0.8088, 0.1252, 0.4456], ["O", 0.7186, 0.8953, 0.5904], ["O", 0.0421, 0.2796, 0.2938], ["O", 0.2697, 0.9484, 0.5869], ["O", 0.9296, 0.7289, 0.638], ["O", 0.1076, 0.6708, 0.5807], ["O", 0.5359, 0.1665, 0.5972], ["O", 0.2194, 0.2623, 0.5863], ["O", 0.8232, 0.7028, 0.5406], ["O", 0.2696, 0.4633, 0.6605], ["Ga", 0.9985, 0.9173, 0.6598], ["O", 0.9697, 0.371, 0.4803], ["Ga", 0.486, 0.2252, 0.5368], ["Ga", 0.7365, 0.9414, 0.4271], ["O", 0.5498, 0.4104, 0.5503], ["O", 0.3339, 0.9398, 0.4544], ["Ga", 0.1367, 0.0998, 0.5479], ["O", 0.1754, 0.9677, 0.6844], ["O", 0.0832, 0.9977, 0.7901], ["O", 0.0066, 0.9439, 0.5857], ["O", 0.3343, 0.0869, 0.7819], ["O", 0.6101, 0.3015, 0.7329], ["Zr", 0.743, 0.2787, 0.437], ["O", 0.0785, 0.6969, 0.4088], ["Ga", 0.9217, 0.9809, 0.7686], ["Ga", 0.7296, 0.2854, 0.6003], ["O", 0.2568, 0.2931, 0.7342], ["O", 0.8602, 0.5818, 0.7372], ["Ga", 0.7644, 0.4804, 0.3087], ["Ga", 0.6864, 0.9765, 0.7605], ["Ga", 0.0032, 0.7905, 0.4428], ["Zr", 0.7108, 0.6623, 0.7512], ["O", 0.98, 0.0645, 0.5079], ["Ga", 0.9718, 0.3829, 0.3168], ["Ga", 0.4971, 0.2281, 0.3642], ["O", 0.2974, 0.1335, 0.5132], ["O", 0.9215, 0.3806, 0.386], ["Ga", 0.1842, 0.9326, 0.7517], ["Ga", 0.7276, 0.5106, 0.5265], ["O", 0.221, 0.3495, 0.4843], ["Ga", 0.0053, 0.2196, 0.4673], ["O", 0.0616, 0.5636, 0.6796], ["Ga", 0.3639, 0.7891, 0.7904], ["H", 0.3039, 0.0579, 0.1942], ["H", 0.9028, 0.9406, 0.2733], ["H", 0.0381, 0.8388, 0.2791], ["H", 0.6657, 0.2955, 0.2092], ["H", 0.4574, 0.2603, 0.8402], ["H", 0.5017, 0.5869, 0.9219], ["H", 0.6548, 0.2021, 0.8477], ["H", 0.4191, 0.6929, 0.8601]]}, "definitions": "The barrier for holes is the channel's valence edge less the insulator's, and that for electrons is the insulator's conduction edge less the channel's. By our own rule, the glass's valence edge passes over one filled level for every 20 anions, which in oxides usually puts it 0.2 to 0.7 eV under the highest, and with nitrogen can put it further. Its conduction edge passes over up to as many empty levels that are spread over fewer than ten atoms.", "run_times": ["r²SCAN and HSE06 on the channel in our DFT code, 2 runs (3 to 12 atoms): 22 to 28 s each on 16 vCPUs (AMD EPYC, Intel Xeon).", "melt, quench and vibrations of the glass with PET-MAD, 6 runs (120 atoms): 2,066 to 2,532 s each on 4 vCPUs (AMD EPYC).", "r²SCAN relaxation of the glass in our DFT code, 6 runs (120 atoms): 149 to 357 s each on 16 vCPUs (AMD EPYC, Intel Xeon).", "levels of the glass in our DFT code, once with HSE06 and twice with dielectric-dependent PBE0, 6 runs (120 atoms): 392 to 522 s each on 16 vCPUs (AMD EPYC).", "melt and quench of the film with PET-MAD, 16 runs (142 atoms): 2,165 to 2,818 s each on 4 vCPUs (AMD EPYC).", "relaxation of the sheet on the film with PET-MAD and D3, 16 runs (178 atoms): 409 to 990 s each on 4 vCPUs (AMD EPYC).", "r²SCAN+rVV10 relaxation of the stack in our DFT code, 16 runs (178 atoms): 64 to 151 s each on 16 vCPUs (AMD EPYC, Intel Xeon)."]}